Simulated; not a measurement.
{"formula": "LuNiAl", "space_group": "P-62m", "property": "electron–phonon coupling and superconductivity", "method": {"name": "Harmonic phonons and their coupling to the electrons by linear response in r²SCAN, without spin–orbit coupling, and then the isotropic Eliashberg equations, with an assumed μ* of 0.13, the conventional value (arXiv:cond-mat/9604124), which we take at the phonons' root mean square energy", "program": "dft", "known_error": "In our tests on 39 superconductors it gave 0.3 to 5.5 times the measured transition temperature, and typically 1.3 times, on 20 its λ was typically 1.5 times the value inferred from experiment, and a few metals that hardly superconduct, or don't, got transitions of up to 12 K."}, "notes": ["The mesh of phonons stands for a supercell 11 Å wide. The electrons' smearing of 0.4 eV, with which the phonons were calculated, can hide a weak charge-density wave. For the sums over the Fermi surface, the phonons and their coupling were interpolated onto a much denser mesh.", "In our test, V and two compounds of Ni got three to five times their measured transitions, and other crystals that are rich in V, Cr or Ni may too.", "Our own script gets the gap at 0 K, which is Δ and not 2Δ, from the isotropic transition by Mitrović's fit, the coherence length from that gap, and the penetration depth from λ and the plasma energy, as means over directions for a crystal without defects.", "The remaining notes are on the crystal's structure and ground state.", "A real form can lie above another if it is made at high pressure or temperature. DFT can also misrank two forms, as r²SCAN puts rutile above anatase, and hcp Co above bcc."], "caution": "Some of these results are doubtful; see the notes after them.", "values": {"electron_phonon_coupling_lambda": 0.41, "lambda_by_the_element_that_moves": {"Lu": 0.19, "Ni": 0.14, "Al": 0.08}, "three_lowest_branches_share_of_lambda_percent": 27, "most_strongly_coupled_share_of_the_zone_that_gives_half_of_lambda_percent": 44, "superconducting_temperature_K": 0.3, "superconducting_temperature_at_other_mu_star_K": {"0.10": 0.68, "0.16": 0.1}, "superconducting_temperature_anisotropic_K": 0.34, "superconducting_temperature_by_mcmillans_formula_K": 0.36, "superconducting_temperature_by_allen_and_dynes_formula_K": 0.37, "superconducting_gap_meV": 0.045, "london_penetration_depth_nm": 53, "coherence_length_nm": 1500, "sommerfeld_coefficient_with_phonon_enhancement_mJ_per_K2_per_mol_of_formula_units": 6.2, "states_of_both_spins_at_fermi_level_per_eV_per_atom": 0.62, "plasma_energy_eV": 4.4, "root_mean_square_fermi_speed_1e6_m_per_s": 0.46, "coupling_weighted_logarithmic_mean_phonon_energy_meV": 14, "coupling_weighted_root_mean_square_phonon_energy_meV": 19, "lambda_times_mean_square_phonon_energy_meV2": 140, "phonon_energy_below_which_half_of_lambda_lies_meV": 13, "highest_phonon_energy_meV": 40}, "measured": ["Measured: Sommerfeld coefficient 2.13 mJ/(K²·mol of atoms) (heat capacity)."], "structure": {"cell": {"a": 6.859, "c": 3.752}, "sites": [["Lu", "3f", 0.4158, 0, 0], ["Ni", "1a", 0, 0, 0], ["Ni", "2d", "1/3", "2/3", 0.5], ["Al", "3g", 0.761, 0, 0.5]], "relaxed_in": "r²SCAN", "starting_structure": "a calculated one from the Materials Project"}, "ground_state": {"method": "r²SCAN", "program": "dft", "energy_above_hull_meV_per_atom": 11, "magnetic_order": "none"}, "notes_on_the_results": {"notes": ["The density of states is averaged over much less than 0.1 eV, and a mean over that range differs from it.", "The anisotropic transition temperature is from equations that let the gap vary over the Fermi surface, and follow the density of states away from the Fermi level. At a quarter of that temperature, the middle 90% of the states at the Fermi level have gaps of 0.035 to 0.068 meV, a spread of 69% of their mean. With a transition under 1 K, that spread is unsure, and isn't among the values.", "With an eighth of the points on the mesh for the Fermi surface, λ comes out 1% lower, and the transition within 0.1 K. The full mesh's density of states is within 3% of the converged one. The phonons' own mesh wasn't refined. At q = (0, 0, 0.5) and q = (0.5, 0, 0.5) in the reciprocal axes of the cell that is given, where a distortion would double the primitive cell, the phonons are merely interpolated, so an instability there could be missed.", "The remaining notes are on the crystal's structure and ground state.", "The crystal lies 11 meV per atom above another structure of this formula, one built by analogy with a form of LuNiGa, in space group Pnma."]}, "run_times": {"this_property": ["r²SCAN single point, 2 runs (9 atoms): 18 s (96 k-points) and 36 s (637 k-points) on 4 vCPUs (Intel Xeon).", "r²SCAN relaxation (9 atoms, 360 k-points, 8 steps): 57 s on 4 vCPUs (Intel Xeon).", "r²SCAN relaxation (9 atoms, 637 k-points, 5 steps): 12 s on 16 vCPUs (Intel Xeon).", "r²SCAN DFPT electron–phonon coupling with its ground state, Boltzmann resistivity and Eliashberg equations (9 atoms, 324 k-points, 12-point q-mesh, 6,144-point fine k- and q-mesh): 7.1 min on 60 vCPUs (AMD EPYC).", "Together these used 7.2 vCPU-hours."]}}